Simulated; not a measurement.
{"material": "amorphous Ga₂Zn₂O₅ on monolayer MoS₂", "family": "amorphous insulators on monolayer channels", "design": {"channel": "MoS2", "host": "Ga", "guest": "Zn", "share": 0.5, "nitrogen": 0}, "what": "band alignment of amorphous Ga₂Zn₂O₅ and monolayer MoS₂, as the mean of 16 stacks", "method": "A stack is periodic, with one perfect trigonal prismatic sheet of 12 formula units between the two faces of a film of the insulator. The film was melted and quenched alone by the learned potential PET-MAD, with every mass set to 25 u, and four hydrogens on each face, which extra anions balance (two H₂O in an oxide). Restraints kept it within 21 Å, the anions apart, and each hydrogen on an anion near its face. That potential, with D3's dispersion, laid the sheet on the film and set the stack's height. Then r²SCAN+rVV10 relaxed its atoms for up to about eight steps at Γ, and r²SCAN at one other k-point lined up the sheet and the film's middle by the potentials at their atoms. The insulator's edges are medians over 6 cells of the glass alone, which PET-MAD quenched and r²SCAN relaxed. They are from PBE0 with 1/ε∞ of exact exchange, in one snapshot of PET-MAD's zero-point and 300 K vibrations. The sheet is cut from the 2H crystal, as r²SCAN+rVV10 relaxes that. Its edges are the free sheet's in HSE06, each moved as spin–orbit coupling moves r²SCAN's. The code is our DFT code, but for the crystal, the spin–orbit shifts and the glass's ε∞, which are VASP's. The optical permittivity is from r²SCAN in VASP.", "check_against_measurements": {"summary": "This method failed its check, against 20 barriers for holes by photoemission on MoS₂ and WS₂ of one or more layers. A change of insulator was 1.31 eV off (root mean square), where 0.5 was allowed and predicting no change gives 1.28. The values were 1.0 eV off, and the worst, one each of TiO₂ and ZnO, 2.5 eV. Three changes of channel on silica were 0.95 eV off, against 0.57. Six conduction edges by internal photoemission were from 0.4 eV too low to 1.4 eV too high. These figures are from before hydrogen was tethered to the anions in the melt. The channel's gap, which the barrier for electrons subtracts, is unchecked, as are the density, the permittivity and the bonds.", "properties": {}}, "caveats": ["The barriers rest on the dipoles of the film's faces, which the potential and the assumed amount of hydrogen set, and the standard errors leave that out. The potential feels no long-range field, and nothing keeps a film unpolarised. So a stack's barriers are for the film's middle, between faces whose own can differ by 2 eV. An insulator that is grown on a sheet may meet it quite differently, and its screening of the sheet's gap isn't included.", "A stack has a gap if r²SCAN gives it over 0.3 eV at its one k-point. The others are averaged in, and the mean is unsound if they are the majority.", "By our own rule, a cell is partly crystallised if its cations' strongest Bragg peak is over half a perfect crystal's. Glassy ones have 0.15 to 0.4 of it, and some lie between.", "The hybrid's gaps of these glasses can miss those of real films by about 2 eV either way. Silica's is 9.9 eV against a measured 8.9 (Afanas'ev and Stesmans, 2000).", "The quick quench leaves defects in some films, such as molecules of water, or silicon with under four anions."], "against_photoemission": "This very pair wasn't compared. In the check's ZnO on multilayer MoS₂, the barrier for holes is 2.50 eV below one group's measured value. This design may miss by another amount.", "percent_of_stacks_with_a_gap": 100.0, "channel_gap_ev": 2.088, "values": {"electron_barrier_ev": 0.514, "hole_barrier_ev": 1.256, "insulator_gap_ev": 3.858, "density_g_cm3": 5.044, "optical_permittivity": 3.634}, "standard_errors_of_sampling": {"electron_barrier_ev": 0.12, "hole_barrier_ev": 0.138, "insulator_gap_ev": 0.113, "density_g_cm3": 0.057, "optical_permittivity": 0.051}, "standard_deviation_between_stacks_ev": 0.446, "with_the_glass_edges_from": {"r2scan": {"electron_barrier_ev": -0.159, "hole_barrier_ev": -0.051}, "hse06": {"electron_barrier_ev": 0.203, "hole_barrier_ev": 0.8}, "dielectric_dependent_pbe0_at_rest": {"electron_barrier_ev": 0.602, "hole_barrier_ev": 1.363}}, "partly_crystallised_but_counted_with_the_rest": {"stacks": "0 of 16", "cells_of_the_glass": "0 of 6"}, "estimate_for_four_sheets": {"how": "No such stack was calculated. Four free sheets' edges are placed by the potentials at their outermost sheet's atoms, in the monolayer's line-up. They are from a 6×6 k-mesh, which can widen the gap by about 0.1 eV.", "electron_barrier_ev": 0.522, "hole_barrier_ev": 1.796, "channel_gap_ev": 1.541}, "definitions": "The barrier for holes is the channel's valence edge less the insulator's, and that for electrons is the insulator's conduction edge less the channel's. By our own rule, the glass's valence edge passes over one filled level for every 20 anions, which in oxides usually puts it 0.2 to 0.7 eV under the highest, and with nitrogen can put it further. Its conduction edge passes over up to as many empty levels that are spread over fewer than ten atoms.", "run_times": ["r²SCAN and HSE06 on the channel in our DFT code, 2 runs (3 to 12 atoms): 8 to 30 s each on 16 vCPUs (AMD EPYC, Intel Xeon).", "melt, quench and vibrations of the glass with PET-MAD, 6 runs (135 atoms): 3,164 to 4,138 s each on 4 vCPUs (AMD EPYC).", "r²SCAN relaxation of the glass in our DFT code, 6 runs (135 atoms): 243 to 547 s each on 16 vCPUs (AMD EPYC, Intel Xeon).", "levels of the glass in our DFT code, once with HSE06 and twice with dielectric-dependent PBE0, 6 runs (135 atoms): 527 to 1,126 s each on 16 vCPUs (AMD EPYC, Intel Xeon).", "melt and quench of the film with PET-MAD, 16 runs (156 atoms): 2,494 to 3,147 s each on 4 vCPUs (AMD EPYC, Intel Xeon).", "relaxation of the sheet on the film with PET-MAD and D3, 16 runs (192 atoms): 494 to 1,355 s each on 4 vCPUs (AMD EPYC, Intel Xeon).", "r²SCAN+rVV10 relaxation of the stack in our DFT code, 16 runs (192 atoms): 72 to 145 s each on 16 vCPUs (AMD EPYC, Intel Xeon)."]}